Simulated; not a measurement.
{"formula": "Ag2ZnI3Br", "space_group": "Pmn2_1", "property": "relaxed structure and formation energy", "method": {"name": "r²SCAN+rVV10", "program": "our DFT code"}, "notes": ["A learned potential took the relaxation's first steps, and DFT finished it. No distortion of lower symmetry was looked for, except any that an order of spins or orbitals brings, so the crystal may be unstable against one.", "The values with spin–orbit coupling rest on a further run, with no atom moved. All the others leave it out. In our tests on six compounds, our DFT code and VASP differed by 0.01 eV per atom on average in the coupling's effect on the formation energy.", "The hull is built from a list of measured and predicted phases of these elements, in the same method. Most of those were relaxed by a learned potential and then loosely by DFT, which in a few left the potential's cell as it was.", "In our tests the cohesive energies of 22 transition metals missed by 0.4 eV per atom on average, and a compound carries its elements' errors in proportion.", "A label such as I1 counts that element's sites, in the structure's order.", "Our list of phases has no other structure of this formula, so none was compared.", "r²SCAN+rVV10 puts Cu's and Ag's filled d levels too high, so such a compound's gap is typically 1 to 2 eV too narrow, and can close.", "With spin–orbit coupling a gap in r²SCAN+rVV10 is usually too narrow, so it needn't be nearer the real one than the gap without."], "values": {"formation_energy_eV_per_atom": -0.488, "energy_above_hull_meV_per_atom": 26, "cohesive_energy_eV_per_atom": 2.47, "band_gap_eV": 2.52, "gap_is_direct": true, "least_direct_gap_eV": 2.52, "density_g_per_cm3": 5.31, "volume_Å3_per_atom": 33.14, "magnetic_order": "none", "formation_energy_with_spin_orbit_eV_per_atom": -0.475, "band_gap_with_spin_orbit_eV": 2.32, "least_direct_gap_with_spin_orbit_eV": 2.32, "dimensions_of_bonding": 3, "is_polar": true, "nearest_neighbours_Å": {"Zn–Br": 2.42, "Zn–I": 2.61, "Ag–Br": 2.74}, "neighbours": {"Ag": "1 Br at 2.74 Å and 3 I (1 at 2.80, 1 at 2.81 and 1 at 2.83 Å) [AgBrI₃ tetrahedron, angles 101 to 115°]", "Zn": "1 Br at 2.42 Å and 3 I (2 at 2.61 and 1 at 2.62 Å) [ZnBrI₃ tetrahedron, angles 104 to 116°]", "I1": "1 Zn at 2.62 Å and 2 Ag at 2.80 Å", "I2": "1 Zn at 2.61 Å and 2 Ag at 2.81 and 2.83 Å", "Br": "1 Zn at 2.42 Å and 2 Ag at 2.74 Å"}, "lowest_mixture_of_other_formulas": [{"formula": "AgI", "space_group": "P6_3mc", "share_of_atoms": 0.571, "formation_energy_eV_per_atom": -0.269, "structure_is_from": "the Materials Project"}, {"formula": "ZnBr2", "space_group": "I4_1/acd", "share_of_atoms": 0.214, "formation_energy_eV_per_atom": -1.011, "structure_is_from": "the Materials Project"}, {"formula": "ZnI2", "space_group": "I4_1/acd", "share_of_atoms": 0.214, "formation_energy_eV_per_atom": -0.673, "structure_is_from": "the Materials Project"}], "energy_above_that_mixture_meV_per_atom": 26}, "structure": {"cell": {"a": 8.572, "b": 7.631, "c": 7.092}, "sites": [["Ag", "4b", 0.2457, 0.1859, 0], ["Zn", "2a", 0, 0.6809, 0.0094], ["I", "2a", 0, 0.3763, 0.8391], ["I", "4b", 0.2582, 0.8287, 0.8957], ["Br", "2a", 0, 0.6483, 0.3485]], "relaxed_in": "r²SCAN+rVV10", "before_relaxation": {"source": "a calculated one, made by putting other elements into a structure from the Materials Project or the Crystallography Open Database and relaxing it with the learned potential PET-OMat", "space_group": "Pmn2_1", "cell": {"a": 9.103, "b": 7.76, "c": 7.308}, "sites": [["Ag", "4b", 0.2455, 0.1774, 0], ["Zn", "2a", 0, 0.6809, 0.0109], ["I", "2a", 0, 0.3654, 0.8661], ["I", "4b", 0.2457, 0.824, 0.8898], ["Br", "2a", 0, 0.6801, 0.3464]]}}, "notes_on_the_results": {"notes": ["Through its 3 I and 1 Br, Ag shares corners with 4 Ag (Ag–I/Br–Ag 97 to 107°) and 4 Zn. Through its 3 I and 1 Br, Zn shares corners with 8 Ag.", "The formation energy is relative to fcc Ag, hcp Zn, solid I₂ and solid Br₂.", "No moments survive from a start with parallel spins.", "The band gap is direct, at Γ."], "on_the_method": {"known_error": "On compounds with a large volume per atom in our tests, it missed measured formation enthalpies by 0.06 eV per atom and volumes by 1.7% on average. Its competing phases and elements may have used any of our builds. Put on one zero, their energies agreed within 0.13 meV per atom in nine of ten, but about one magnetic run in fifty ended in another state."}}, "run_times": {"relaxation_and_ground_state": ["The learned potential PET-MAD, first guess at the structure, which DFT may not use (14 atoms): 16 s on 4 vCPUs (Intel Xeon).", "Our DFT code, r²SCAN+rVV10 single point, 2 runs (14 atoms): 34 s (3×3×3 k-mesh) and 42 s (24 k-points, spin-polarised) on 4 vCPUs (Intel Xeon).", "Our DFT code, r²SCAN+rVV10 single point (14 atoms, 96 k-points): 21 s on 16 vCPUs (Intel Xeon).", "Our DFT code, r²SCAN+rVV10 relaxation (14 atoms, 24 k-points, 6 steps): 25 s on 16 vCPUs (Intel Xeon).", "Our DFT code, r²SCAN+rVV10 single point with band energies (14 atoms, 24 k-points, bands at 54 k-points): 34 s on 16 vCPUs (Intel Xeon).", "Our DFT code, r²SCAN+rVV10 single point with band energies (14 atoms, 24 k-points, bands at 10 k-points): 34 s on 4 vCPUs (Intel Xeon).", "Our DFT code, r²SCAN+rVV10+SOC single point with band energies, 2 runs (14 atoms, 3×3×3 k-mesh): 34 s (bands at 12 k-points) and 46 s (with a search for the band edges over many further k-points) on 16 vCPUs (Intel Xeon).", "Together these used 51 vCPU-minutes."]}}